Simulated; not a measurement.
{"formula": "ScFePd6", "space_group": "Fm-3m", "property": "electric field gradients and quadrupole couplings", "method": {"name": "r²SCAN", "program": "our DFT code", "known_error": "In our tests on 74 crystals, none a known magnet or with a U, 83 quadrupole couplings lay typically 10% from the measured ones, but small ones can be far off, and in four salts with nearly degenerate d orbitals Fe's Mössbauer splittings were mostly 1.6 to 3 times too large."}, "notes": ["The gradients are for atoms at rest. Vzz is the tensor's principal value of largest size. A coupling is the size of eQVzz/h, for the isotope's tabulated quadrupole moment Q (Stone, IAEA, INDC(NDS)-0833, 2021).", "The gradient at Pd is what is left of large parts that cancel. In our repeats of gradients over 0.3 × 10²¹ V/m² that passed our other checks, our DFT code's and VASP's sizes differed by over a quarter at 3 of 36 sites of Pd and 12 of 55 of Pt.", "The gradients are those of the magnetic state, whose order, uneven filling of the orbitals or slight distortion can give a site a gradient or an asymmetry that the structure's symmetry forbids. Where it makes a site's atoms differ, the largest is given. An NQR line leaves out the hyperfine field of that order, which would split it.", "The remaining notes are on the crystal's structure and ground state.", "r²SCAN puts the magnetic metals Cr, Fe and Co too low in energy beside many of their compounds, so one that has been made can seem unstable, most of all where that element is among its competing phases.", "r²SCAN can give a metal moments that are too large, or that the real one lacks, and can choose the wrong order."], "structure": {"cell": {"a": 7.837}, "sites": [["Sc", "4a", 0, 0, 0], ["Fe", "4b", 0.5, 0.5, 0.5], ["Pd", "24d", 0, 0.25, 0.25]], "relaxed_in": "r²SCAN", "starting_structure": "a calculated one, made by putting other elements into a structure from the Materials Project or the Crystallography Open Database and relaxing it with the learned potential PET-OMat"}, "values": {"sites": {"Sc": {"Vzz_1e21_V_per_m2": 0.0}, "Fe": {"Vzz_1e21_V_per_m2": 0.0}, "Pd": {"Vzz_1e21_V_per_m2": 7.87, "asymmetry": 0.76, "Vzz_axis": "along ⟨110⟩ (towards a neighbouring Sc)", "isotope": "105Pd", "quadrupole_coupling_size_MHz": 126, "highest_NQR_line_MHz": 34.5}}}, "ground_state": {"method": "r²SCAN", "program": "our DFT code", "energy_above_hull_meV_per_atom": 24, "magnetic_order": "ferromagnetic"}, "notes_on_the_results": {"notes": ["By Löwdin's projections, Pd's d orbitals hold 9.37 electrons, and dxy + dx²−y² − (dxz + dyz)/2 − dz² is +0.01, with z along the axis of Vzz. These counts move charge from anions to cations, so they compare only between sites with like neighbours, and to about 0.03 electron. A positive imbalance makes Vzz more positive, but uneven p orbitals, which aren't counted, often outweigh it."]}, "run_times": {"this_property": ["Our DFT code, r²SCAN single point with electric field gradients (8 atoms, 15×15×15 k-mesh, spin-polarised): 27 s on 16 vCPUs (AMD EPYC).", "Our DFT code, r²SCAN single point with electric field gradients (8 atoms, 12×12×12 k-mesh, spin-polarised): 82 s on 4 vCPUs (Intel Xeon).", "Our DFT code, r²SCAN single point (8 atoms, 1,024 k-points, spin-polarised): 56 s on 4 vCPUs (AMD EPYC).", "Together these used 16 vCPU-minutes."]}}